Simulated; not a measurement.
{"formula": "Mn2FeGe", "space_group": "F-43m", "property": "orbital make-up of the electronic states", "method": {"name": "r²SCAN, with Löwdin's projections of the states", "program": "our DFT code", "known_error": "In our tests on 61 crystals, our DFT code and VASP agreed within 0.05 eV on a centre and 1 point on a share nine times in ten, but another choice of orbitals often changes a share by 10 to 60% of itself, and typically moves a centre by 0.1 eV, or by 0.3 for an early metal's d and 0.7 for a metal's p."}, "notes": ["Our DFT code projects the states on free atoms' orbitals, made orthogonal by Löwdin's method, and our own script averages over energy, so counts and shares are approximate.", "A shell's centre is the mean energy of the middle 80% of its filled states, over all its element's atoms, and its marks are the means around their 10% and 90% points. Its count includes its share of the bonds, so a formally empty shell has one too.", "Energies are from the Fermi level, and states are counted down to −12 eV, or −17 for Ge 4s and Ge 4p. A shell may have gaps between its marks, so its centre is a mean and needn't be a level. Weight in a distant band can pull a mark far out, and the centre too.", "Densities of states are of both spins, and are converged to about 5%, except beside narrow peaks and in dips. Those at the Fermi level are averaged over about 0.1 eV, so beside a steep edge they take in its tail.", "The rest of the states lies in shells that aren't named, such as most elements' outer s, or in no orbital, as between the atoms. Most metals' empty p shells aren't projected on, so their neighbours' counts and shares take in part of that weight.", "The remaining notes are on the crystal's structure and ground state.", "r²SCAN puts the magnetic metals Cr, Fe and Co too low in energy beside many of their compounds, so one that has been made can seem unstable, most of all where that element is among its competing phases.", "r²SCAN can give a metal moments that are too large, or that the real one lacks, and can choose the wrong order.", "r²SCAN's large moments on Mn made several metals' volumes over 5% too large in our tests."], "caution": "The crystal's structure or ground state is in some doubt; see the notes after the results.", "values": {"filled_shells": {"Mn 3d": {"electrons_per_atom": 5.8, "centre_eV": -2.65, "lower_mark_eV": -4.6, "upper_mark_eV": -0.8}, "Fe 3d": {"electrons_per_atom": 6.9, "centre_eV": -2.23, "lower_mark_eV": -4.3, "upper_mark_eV": -0.5}, "Ge 4s": {"electrons_per_atom": 1.5, "centre_eV": -9.86, "lower_mark_eV": -11.1, "upper_mark_eV": -4.8}, "Ge 4p": {"electrons_per_atom": 3.4, "centre_eV": -4.24, "lower_mark_eV": -6.4, "upper_mark_eV": -1.2}}, "states_at_the_fermi_level_per_eV_per_atom": 0.59, "mean_states_per_eV_per_atom_in_ranges_from_the_fermi_level": {"−1.5 to 0 eV": 0.92, "−0.3 to 0 eV": 0.65, "0 to 0.3 eV": 0.53, "0 to 1.5 eV": 0.61}, "shares_at_the_fermi_level_percent": {"Mn 3d": 46, "Fe 3d": 35, "Ge 4p": 10, "Ge 4s": 1, "the rest": 8}, "states_at_the_fermi_level_per_eV_per_atom_of_its_element": {"Mn 3d": 0.53, "Fe 3d": 0.83, "Ge 4s": 0.028, "Ge 4p": 0.24}}, "structure": {"cell": {"a": 5.907}, "sites": [["Mn", "4a", 0, 0, 0], ["Mn", "4c", 0.25, 0.25, 0.25], ["Fe", "4b", 0.5, 0.5, 0.5], ["Ge", "4d", 0.75, 0.75, 0.75]], "relaxed_in": "r²SCAN", "starting_structure": "a calculated one from the Open Quantum Materials Database"}, "ground_state": {"method": "r²SCAN", "program": "our DFT code", "energy_above_hull_meV_per_atom": 88, "magnetic_order": "antiferromagnetic"}, "notes_on_the_results": {"notes": ["Within 1.5 eV of the Fermi level the density of states, per eV and atom and averaged over about 0.1 eV, is highest (1.20) at −0.70 eV. Within 1.5 eV of the Fermi level it is lowest (0.23) at +0.50 eV.", "The remaining notes are on the crystal's structure and ground state.", "Another structure of this formula, one built by analogy with a form of Co₂FeGe, in space group Fm-3m, lies 25 meV per atom below the crystal.", "In its magnetic order, a distortion strains the crystal by up to 1.7% and shifts atoms by up to 0.03 Å, which is averaged out in the structure that is given."]}, "run_times": {"this_property": ["Our DFT code, r²SCAN single point with density of states (8 atoms, 10×10×10 k-mesh, 19×19×19 k-mesh for the density of states, spin-polarised): 91 s on 16 vCPUs (AMD EPYC)."]}}